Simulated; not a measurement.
{"film": "amorphous In–Ga oxide (In:Ga = 1:5)", "defect": "an oxygen vacancy", "method": "Plane-wave PAW DFT in VASP 6.6.1, with the potentials In_d, Ga_d_GW, Zn, O and H, at 450 eV, in a periodic amorphous cell of about 72 metal atoms, made self-consistent at the one k-point (¼, ¼, ¼). Each run begins with a rough one in PBEsol, which in a charged cell gives a BRMIX warning, as it starts from neutral atoms. Every run is a single point at a structure that r²SCAN relaxed in our DFT code, in a cell that a learned potential had quenched. A defect's structure is a minimum from a search about one site. It needn't be the lowest there, nor its charge the stable one. The cell has one defect for about 100 O, and a uniform background cancels any charge. Its O are matched to the perfect film's by the least movement, which also names any vacant site, and a distance from the defect is from the nearest of that site and its H. r²SCAN and LAK are meta-GGAs, and HSE06 is a screened hybrid. A shift is a core electron's binding energy, as XPS sees it, less its element's mean in the perfect cell. An initial-state shift has no hole, and is that of the depth of r²SCAN's 1s level, for the metals too. A shift with the hole comes from the cost in total energy of taking an electron from one atom's O 1s, In 3d, Ga 2p or Zn 2p shell and out of the cell, while the valence electrons relax, without spin, and the atoms and the other core electrons are held. That cost less the 1s level's depth is set against its mean over eight O, or two atoms of that metal, drawn at random from the perfect cell, and the difference is added to the initial-state shift. A defect's cell is aligned with the perfect one on the levels of the half of the atoms that lie furthest from the defect. The atoms described are any hydroxyl's O, the nearest metal to any H on metal and, where electrons are trapped, the nearby metal or pair of metals whose spheres gain most s electrons in r²SCAN. Beside an H, those must also match the metals that hold the electrons in our DFT code. If that leaves no O or no metal, the most changed one is added, which is that within 4 Å whose 1s level the defect moves most, up or down. In, Ga and Zn count as bonded to O within 2.65, 2.35 and 2.5 Å, and to H within 2.45, 2.2 and 2.25, and H to O within 1.3.", "film's_making": "The film is modelled by 8 cubic, periodic and stoichiometric cells of 180 atoms, with no surface and no hydrogen of their own. A learned potential cooled each from a melt, at 10 K/ps from 1,900 to 700 K, at no pressure. r²SCAN relaxed the cells to zero pressure, though a cube keeps a shear stress of about 1 GPa, and aged them: it put a vacancy (neutral, and +2) or a proton at each O, or a hydride beside each metal atom, relaxed, undid that and relaxed again, and kept any form that was over 0.04 eV lower with no O–O or metal–metal bond. A wider search can still find lower ones. A sputtered or ALD film isn't made so, and its structure may differ.", "known_errors": "An initial-state shift can have the wrong sign beside a defect: in our first 450 or so defects, r²SCAN's hole added 0.4 to 1.0 eV at a hydroxyl, and took 0.3 to 1.0 eV from a metal with trapped electrons, 0.2 ± 0.1 from a hydride's metal and 0.1 ± 0.2 from an O beside a vacancy. Beside a charged defect that was alone, with no free carriers, the shifts would be roughly 0.2 eV higher for each positive charge and lower for each negative one, which can be 100% of them, and that isn't added. The few drawn atoms leave the zero of the shifts with a hole unsure by about 0.04 eV, or 8% of a shift of 0.5 eV. In five defects' cells, a cutoff of 600 eV or four k-points moved r²SCAN's shifts by at most 0.01 eV, or 2% of their mean size. Between gases, such shifts were within about 5% of those of PySCF with all electrons, though each metal had only two or three gases. No larger cell was tried, and no second code has repeated a film.", "lab_check": "Against hydroxyls' measured O 1s shifts in eight crystalline hydroxides and oxyhydroxides, r²SCAN's were 14% (0.16 eV) off on average, mostly too small, which passes our bar of 25%. LAK's and HSE06's were 12% off. In amorphous InGaZnO₄, ZnGa₂O₄ and ZnAl₂O₄, seven separations of O 1s from a metal's line, less the same in that metal's own oxide, were 92% (0.23 eV) off in r²SCAN, which misses that bar, though the sources themselves scatter by 0.1 to 0.3 eV. The shifts of metal–metal bonds in GaSe and InSe had the right sign and were 33% too small, but are too few for a test. No shift at a vacancy or a hydride was checked.", "series": "XPS shifts: oxygen vacancies in amorphous In–Ga oxide (In:Ga = 1:5)", "cell": {"name": "cell 5, site 119", "atoms_with_no_defect": "In12 Ga60 O108", "side_Å": 12.96, "film's_density_g/cm³": 5.5}, "charge": "0", "metals_about_the_vacant_site_in_the_perfect_film": "InGa2", "atoms_within_4_Å_of_the_defect_or_described_below,_by_their_numbers_in_this_cell,_xyz_in_Å": "the vacant site: 0.00 0.00 0.00; Ga 69: 1.40 -0.02 0.46; Ga 51: -0.43 1.53 -0.69; In 6: -1.59 -0.88 1.23; O 137: -2.46 0.02 -0.49; O 113: 1.63 0.65 2.26; O 158: -0.04 -1.73 2.41; O 161: 2.51 -1.56 0.42; O 94: 2.87 0.75 -0.47; O 122: -1.57 2.53 0.55; O 107: -1.09 0.77 2.72; O 117: 0.87 0.15 -2.93; O 130: 0.91 2.73 -1.19; O 172: -1.45 2.22 -2.15; O 109: -2.23 -2.68 0.15; Ga 28: 0.37 -0.22 3.52; Ga 65: -0.48 -0.96 -3.44; Ga 61: -1.04 2.59 2.36; O 128: -1.16 -2.40 -2.51; In 11: -3.02 -1.78 -1.58; In 8: 2.62 1.94 -2.13", "atoms": [{"line": "O 1s of atom 137", "is": "the most changed O within 4 Å", "neighbours_(and_how_many_O_each_metal_has)": "Ga at 1.84 Å (4 O), In at 2.13 Å (5 O), In at 2.18 Å (6 O)", "from_the_defect_Å": 2.51, "in_the_perfect_film": "Ga at 1.81 Å (4 O), In at 2.15 Å (6 O), In at 2.15 Å (6 O)", "moved_from_there_Å": 0.14, "initial-state_shift_in_r²SCAN_eV": 0.36, "of_which_the_change_from_the_perfect_film_eV": 0.47, "shift_with_the_hole_eV": {"r²SCAN": -0.03, "LAK": -0.06, "HSE06": -0.02}}, {"line": "Ga 2p of atom 69", "is": "a metal with a share of the trapped electrons", "neighbours": "O at 1.90, 1.90 and 1.94 Å; nearest metal Ga at 2.66 Å", "from_the_defect_Å": 1.47, "in_the_perfect_film": "O at 1.83, 1.85, 1.87 and 1.88 Å; nearest metal Ga at 2.76 Å", "moved_from_there_Å": 0.45, "s_electrons_gained_in_r²SCAN": 0.09, "initial-state_shift_in_r²SCAN_eV": 0.14, "of_which_the_change_from_the_perfect_film_eV": 0.29, "shift_with_the_hole_eV": {"r²SCAN": -0.39, "LAK": -0.39, "HSE06": -0.4}}, {"line": "Ga 2p of atom 51", "is": "a metal with a share of the trapped electrons", "neighbours": "O at 1.87, 1.91 and 1.96 Å; nearest metal Ga at 2.66 Å", "from_the_defect_Å": 1.73, "in_the_perfect_film": "O at 1.84, 1.85, 1.87 and 1.92 Å; nearest metal In at 3.00 Å", "moved_from_there_Å": 0.15, "s_electrons_gained_in_r²SCAN": 0.06, "initial-state_shift_in_r²SCAN_eV": 0.17, "of_which_the_change_from_the_perfect_film_eV": 0.28, "shift_with_the_hole_eV": {"r²SCAN": -0.38, "LAK": -0.39, "HSE06": -0.4}}], "other_atoms_within_4_Å": {"columns": "the atom (and its neighbours), its distance from the defect in Å, its initial-state shift in r²SCAN, and the change in that from the perfect film, in eV", "rows": ["In 6 (5 O, was 6 O) 2.19 0.49 0.58", "O 113 (Ga3) 2.86 0.05 -0.15", "O 158 (InGa2) 2.97 0.20 0.10", "O 161 (Ga3) 2.98 -0.27 0.08", "O 94 (InGa2) 3.01 -0.41 0.04", "O 122 (Ga3) 3.03 0.39 -0.03", "O 107 (InGa2) 3.03 -0.15 0.19", "O 117 (InGa2) 3.06 -0.67 0.08", "O 130 (In2Ga) 3.12 -0.93 -0.04", "O 172 (InGa2) 3.41 -0.37 -0.09", "O 109 (In2Ga) 3.50 -0.27 0.14", "Ga 28 (5 O) 3.55 0.04 0.07", "Ga 65 (4 O) 3.60 -0.24 0.01", "Ga 61 (4 O) 3.65 0.07 0.06", "O 128 (InGa2) 3.66 -0.26 0.00", "In 11 (6 O) 3.84 0.39 0.22", "In 8 (6 O) 3.89 -0.49 -0.05"]}, "initial-state_shifts_in_r²SCAN_of_the_cell's_107_O": {"mean_change_from_the_perfect_film_of_the_12_within_4_Å_eV": 0.07, "greatest_eV": {"here": 0.78, "at_the_same_sites_in_the_perfect_film": 0.7}, "number_over_+0.8_eV": {"here": 0, "at_the_same_sites_in_the_perfect_film": 0}}, "mean_seconds_for_one_hole_on_16_vCPUs,_with_the_last_two_starting_from_r²SCAN's_orbitals": {"the start in PBEsol": 269, "r²SCAN": 408, "LAK": 477, "HSE06": 2798}, "run_times": ["r²SCAN ground state, with core levels and field gradients, in VASP, 2 runs (179 to 180 atoms): 736 to 905 s each on 16 vCPUs (AMD EPYC).", "single points with a core hole in r²SCAN, then LAK, then HSE06, in VASP, 3 runs (179 atoms): 3,785 to 4,159 s each on 16 vCPUs (AMD EPYC, Intel Xeon).", "LAK ground state, with core levels and field gradients, in VASP (179 atoms): 795 s on 16 vCPUs (AMD EPYC).", "HSE06 ground state, with core levels and field gradients, in VASP (179 atoms): 3,999 s on 16 vCPUs (AMD EPYC)."]}